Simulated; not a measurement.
{"formula": "CsRbYb2P2", "space_group": "P4mm", "property": "electric field gradients and quadrupole couplings", "method": {"name": "r²SCAN+rVV10", "program": "dft", "known_error": "In our tests on 74 crystals, 83 quadrupole couplings of various elements lay typically 10% from the measured ones, and within 25% four times in five, though small ones can be far off."}, "notes": ["The gradients are for atoms at rest. Vzz is the tensor's principal value of largest size. A coupling is the size of eQVzz/h, for the isotope's tabulated quadrupole moment Q (Stone, IAEA, INDC(NDS)-0833, 2021). A site's number counts its element's sites in the structure's order.", "Spin–orbit coupling is left out, which can move the gradients at and beside Yb. In our tests it moved some heavy elements' by next to nothing, and Bi's in Bi₂Se₃ by over half.", "The remaining notes are on the crystal's structure and ground state.", "r²SCAN binds trivalent Yb too weakly, by about 0.6 eV for each Yb atom beyond its usual error, and divalent YbCl₂ by 0.4, in our tests against measurement.", "r²SCAN puts ytterbium's filled 4f states too high, so the real gap may be much wider than r²SCAN's.", "With spin–orbit coupling a gap in r²SCAN+rVV10 is usually too narrow, so it needn't be nearer the real one than the gap without."], "structure": {"cell": {"a": 4.954, "c": 7.945}, "sites": [["Cs", "1a", 0, 0, 0], ["Rb", "1b", 0.5, 0.5, 0.2464], ["Yb", "2c", 0.5, 0, 0.6214], ["P", "1a", 0, 0, 0.4483], ["P", "1b", 0.5, 0.5, 0.7971]], "relaxed_in": "r²SCAN+rVV10", "starting_structure": "a calculated one from the Open Quantum Materials Database"}, "values": {"sites": {"Cs": {"Vzz_1e21_V_per_m2": -3.08, "asymmetry": 0.0, "isotope": "133Cs", "quadrupole_coupling_size_MHz": 0.256, "highest_NQR_line_MHz": 0.055}, "Rb": {"Vzz_1e21_V_per_m2": -2.02, "asymmetry": 0.0, "Vzz_axis": "along c (towards a neighbouring P)", "isotope": "87Rb", "quadrupole_coupling_size_MHz": 6.54, "highest_NQR_line_MHz": 3.27}, "Yb": {"Vzz_1e21_V_per_m2": null}, "P1": {"Vzz_1e21_V_per_m2": 1.45, "asymmetry": 0.0}, "P2": {"Vzz_1e21_V_per_m2": 1.87, "asymmetry": 0.0}}}, "ground_state": {"method": "r²SCAN+rVV10", "program": "dft", "energy_above_hull_meV_per_atom": 48, "magnetic_order": "none"}, "notes_on_the_results": {"notes": ["In 10²¹ V/m², Vzz comes out as +13.6 (asymmetry 0.02) at Yb. That isn't given as a value, since the f shell may be partly filled, and this calculation can't be relied on for which of its orbitals are filled.", "The remaining notes are on the crystal's structure and ground state.", "Spin–orbit coupling takes the ground state's density of states at the Fermi level from 0.00 to 10.44 per eV per atom."]}, "run_times": {"this_property": ["r²SCAN+rVV10 single point with electric field gradients (6 atoms, 192 k-points): 23 s on 4 vCPUs (Intel Xeon)."]}}